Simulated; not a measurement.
{"property": "core-level binding energies and their shifts (XPS)", "surface": "β-Si₃N₄(0001) with 6.0 OH and 6.0 NH per nm²", "species": "BF3 (boron trifluoride), adsorbed whole. Its B is bonded to 1 O of the surface. It accepts 2 hydrogen bonds. Within the slab 1 O–H bond opened and 1 N–H bond formed.", "structure_from": "r²SCAN+rVV10 in our DFT code relaxed it, after a search with a learned potential. It's the lowest structure found in which the adsorbate stays whole, and its reactions, which may lead lower, weren't searched for. In that functional it lies at -0.91 eV from the clean slab and the free adsorbate.", "series": ["Core levels after adsorption of the compounds MF3 on β-Si₃N₄(0001) with 6.0 OH and 6.0 NH per nm², changing the central atom M", "Core levels after adsorption of BF3 on β-Si₃N₄(0001), changing how the surface is ended"], "slab": "The slab was cut from the bulk crystal, with five atomic planes. Its lowest layers are held at the bulk's places, and their cut bonds are capped with H. Its top was annealed with the learned potential PET-MAD-S 1.6, and r²SCAN+rVV10 then chose among several forms. Here its cell has 45 Si, 60 N, 36 H, 9 O, B and 3 F in all, on 1.50 nm², which makes 0.67 of the added species per nm². The crystal's own narrow channels run straight through the slab, to its held back. Its lowest empty level lies at its back. The clean face is metastable, as a rearranged form of a slab of 150 atoms lies about 5.2 eV lower in r²SCAN+rVV10.", "definition": "A binding energy is the energy that takes one electron out of that atom's core shell, with the other electrons relaxed and the nuclei held, as in the main line of an X-ray photoelectron spectrum (XPS). It counts from the clean face's vacuum level, with the substrate's own lines held where they are on the clean face, as spectra are aligned in practice. A measured spectrum counts from the sample's Fermi level, and so lies several eV lower, so it's the distances between the lines here, the substrate's included, that compare with one. A shift is this line less the other, so that a positive one is a higher binding energy. Its initial-state part is the change in the depth of the shell's Kohn–Sham level without a hole, and its final-state part is the rest, which is negative where the hole is better screened. Satellites, multiplets and vibrations are left out.", "method": "Plane-wave PAW DFT in VASP 6.6.1, in r²SCAN, HSE06 and PBEsol, all on that one structure, with a cutoff of 450 eV, real-space projectors, Gaussian smearing of 0.05 eV, the Γ point, and the Coulomb kernel cut off across the vacuum. The PAW files are Si_GW, N_GW, H, O, B and F. Each energy is the difference of two self-consistent total energies, with and without the hole (ΔSCF). The hole is spherical and has no spin, and the rest of the core is frozen. The runs have no spin. The electron leaves the slab. Our own classical correction turns the thin slab, with a hole in every cell, into a thick solid with one hole. It treats the hole as a charge in a layered dielectric (after Komsa and Pasquarello, Phys. Rev. Lett. 110, 095505, 2013), whose permittivity is the slab's own answer to a field in r²SCAN. With a hole the bands' fillings are held, with few or no empty bands, so VASP's warnings of too few bands and of their order are expected. The energy is minimised until a step gains under 3 meV, or for at most 16 steps (twice, if those still gain over 30), in PBEsol from the ground state's orbitals, and then in each other functional from the last one's. That aims at the state which grows out of the ground state, though where the hole pulls an empty level down, electrons can drift into it. Charges are Bader's, from critic2, and count the hole's own. They're only a rough guide to a shift, since a hole makes its atom's basin swell, and the border between two atoms of one element moves easily. So a species' gain of Bader electrons overstates what the hole draws from the slab, most of all where its atom is bonded to the surface. A bond here is a distance within about 0.4 Å of the sum of two covalent radii.", "scale": "The calculation gives only differences, so each functional is made to match one measured line of each element, which no shift depends on: B 1s at 199.98 eV in BCl3 gas (as given by Beach, 1985); F 1s at 694.31 eV in HF gas (as given by Beach, 1985); O 1s at 539.9 eV in H2O gas (as given by Ozaki et al., 2016); N 1s at 405.52 eV in NH3 gas (as given by Jana and Herbert, 2023); Si 2p3/2 at 107.1 eV in SiH4 gas (our estimate from the 107.3 eV that Ozaki et al., 2016 give for Si 2p, which we take for the doublet's centre).", "known_errors": "Our lab check was on OH, water and small molecules on oxides, half of them on TiO₂. r²SCAN missed 14 measured shifts between two lines of one element in one sample by 0.30 eV on average, or 11% of their mean size (HSE06 by 0.31 eV and PBEsol by 0.29 eV), and by 1.1 at most, and had the right sign in 14 of the 14 of 0.2 eV or more. It missed 4 distances between lines of unlike elements by 0.34 eV on average, or 0.16% (HSE06 by 0.26 eV and PBEsol by 0.53 eV), and by 0.5 at most. That met our own marks. It had no case like this one, with such a species on this sort of substrate, so these values' errors may be larger. On the molecules by which we chose the PAW files, r²SCAN's shifts differed on average from those of all-electron PySCF, whose whole core relaxes, by 0.10 eV for B (3%; 5 molecules; 0.12 eV in the final-state part alone), 0.03 eV for F (3%; 8 molecules; 0.01 eV in the final-state part alone), 0.03 eV for O (2%; 8 molecules; 0.05 eV in the final-state part alone), 0.04 eV for N (1%; 8 molecules; 0.02 eV in the final-state part alone) and 0.18 eV for Si (7%; 6 molecules; 0.11 eV in the final-state part alone). In tests on a few insulators and semiconductors, a line moved by 0.03 eV on average and 0.16 at most with the holes twice as far apart, at the same coverage (21 holes, in PBEsol); by 0.03 eV on average and 0.10 at most with a thicker slab (9 holes, in PBEsol); by 0.01 eV on average and 0.08 at most with a finer k-mesh (15 holes, in PBEsol); by 0.03 eV on average and 0.13 at most with a cutoff of 600 eV and exact projectors (9 holes, in r²SCAN). Between our thin slabs of one compound, the distance of the substrate's own lines from each other varies by up to about 0.4 eV (0.7 in SrTiO₃). No shift of a surface species from a free molecule was checked against measurements, and such a one also has the error of the face's vacuum level. The lines are for this coverage, and include the field of the species in the other cells. In three PBEsol tests outside metals, a quarter of the coverage moved a line by 0.14 to 0.37 eV, or 14 to 27% of the species' change to the vacuum level. A line also depends on its structure: bonds 0.02 Å shorter moved one molecule's Hf 4f by 0.22 eV.", "substrate": {"about": "Its own lines are of a hole on one atom near the clean slab's middle, which is only 4 Å under its outermost atoms, moved by their initial-state shifts to the mean of that element's atoms there.", "binding_energy_eV": {"Si 2p3/2": {"r²SCAN": 107.09, "HSE06": 107.14, "PBEsol": 106.93}, "N 1s": {"r²SCAN": 402.82, "HSE06": 402.9, "PBEsol": 402.92}}, "standard_deviation_of_those_atoms'_levels_in_r²SCAN_eV": {"Si": 0.03, "N": 0.1}, "electronic_permittivity_in_the_slab's_middle_in_r²SCAN": 4.0, "change_of_the_vacuum_level_from_the_clean_face's_in_r²SCAN_eV": 0.33}, "lines": [{"line": "B 1s", "atom": "B1", "which_is": "B in BF3, bonded to 3 F, and to O of the surface", "atoms_like_it_with_itself": 1, "bond_lengths_ang": {"F": [1.36, 1.41, 1.43], "surface O": [1.49]}, "height_over_the_clean_face's_outermost_heavy_atom_ang": 1.0, "binding_energy_eV": {"r²SCAN": 199.04, "HSE06": 198.91, "PBEsol": 198.94}, "shifts": [{"from": "free BF3's B bonded to 3 F", "eV": {"r²SCAN": -3.87, "HSE06": -3.95, "PBEsol": -3.8}, "initial-state_part_in_r²SCAN_eV": -1.6, "final-state_part_in_r²SCAN_eV": -2.27}], "in_r²SCAN": {"bader_charge_without_and_with_the_hole_e": [2.46, 2.34], "species'_gain_of_bader_electrons_with_the_hole": 0.4, "correction_for_the_hole's_images_already_included_eV": 2.23}}, {"line": "F 1s", "atom": "F2", "which_is": "F in BF3, bonded to B", "atoms_like_it_with_itself": 1, "bond_lengths_ang": {"B": [1.36]}, "height_over_the_clean_face's_outermost_heavy_atom_ang": 2.2, "binding_energy_eV": {"r²SCAN": 690.77, "HSE06": 690.72, "PBEsol": 690.78}, "shifts": [{"from": "free BF3's F bonded to B", "eV": {"r²SCAN": -4.03, "HSE06": -4.09, "PBEsol": -4.0}, "initial-state_part_in_r²SCAN_eV": -2.66, "final-state_part_in_r²SCAN_eV": -1.37}], "in_r²SCAN": {"bader_charge_without_and_with_the_hole_e": [-0.84, 0.01], "species'_gain_of_bader_electrons_with_the_hole": 0.1, "correction_for_the_hole's_images_already_included_eV": 2.39}}, {"line": "F 1s", "atom": "F3", "which_is": "F in BF3, bonded to B", "atoms_like_it_with_itself": 2, "bond_lengths_ang": {"B": [1.43]}, "hydrogen_bonds": ["accepted from N, 2.10 Å from the H"], "height_over_the_clean_face's_outermost_heavy_atom_ang": 0.6, "binding_energy_eV": {"r²SCAN": 690.66, "HSE06": 690.58, "PBEsol": 690.64}, "shifts": [{"from": "free BF3's F bonded to B", "eV": {"r²SCAN": -4.14, "HSE06": -4.23, "PBEsol": -4.14}, "initial-state_part_in_r²SCAN_eV": -2.14, "final-state_part_in_r²SCAN_eV": -2.0}], "in_r²SCAN": {"bader_charge_without_and_with_the_hole_e": [-0.86, -0.03], "species'_gain_of_bader_electrons_with_the_hole": 0.11, "correction_for_the_hole's_images_already_included_eV": 2.16}}, {"line": "O 1s", "atom": "O4", "which_is": "surface O bonded to Si, and to B of the species", "atoms_like_it_with_itself": 1, "bond_lengths_ang": {"Si": [1.6], "species B": [1.49]}, "hydrogen_bonds": ["accepted from N, 1.70 Å from the H"], "height_over_the_clean_face's_outermost_heavy_atom_ang": 0.0, "binding_energy_eV": {"r²SCAN": 536.88, "HSE06": 536.85, "PBEsol": 536.94}, "in_r²SCAN": {"bader_charge_without_and_with_the_hole_e": [-1.59, -0.91], "correction_for_the_hole's_images_already_included_eV": 2.05}}, {"line": "N 1s", "atom": "N5", "which_is": "surface N bonded to 2 H and 2 Si", "atoms_like_it_with_itself": 1, "bond_lengths_ang": {"H": [1.04, 1.05], "Si": [1.82, 1.82]}, "hydrogen_bonds": ["donated to O, 2.07 Å from the H", "donated to O, 1.70 Å from the H"], "height_over_the_clean_face's_outermost_heavy_atom_ang": -1.3, "binding_energy_eV": {"r²SCAN": 405.41, "HSE06": 405.5, "PBEsol": 405.32}, "shifts": [{"from": "the substrate's own line", "eV": {"r²SCAN": 2.58, "HSE06": 2.59, "PBEsol": 2.4}, "initial-state_part_in_r²SCAN_eV": 1.88, "final-state_part_in_r²SCAN_eV": 0.7}], "in_r²SCAN": {"bader_charge_without_and_with_the_hole_e": [-1.82, -1.59], "correction_for_the_hole's_images_already_included_eV": 1.92}}], "agreement_of_the_functionals": {"shifts_whose_sign_they_agree_on": 4, "shifts_whose_sign_they_disagree_on": 0, "their_mean_span": "0.13 eV, or 3% of the shifts' mean size"}, "clean_face's_top_atoms'_binding_energies_in_r²SCAN_eV": ["O bonded to H and Si, 0.0 Å deep: 537.84", "N bonded to H and 2 Si, 1.4 Å deep: 403.61", "N bonded to 3 Si, 1.2 Å deep: 402.98", "N bonded to 3 Si, 2.8 Å deep: 403.04"], "structure": {"about": "In Å, with z along the outward normal. The atoms with lines are numbered, and the rest of the species and the slab's nearest atoms follow.", "cell_ang": [[13.158, 0.0, 0.0], [-6.579, 11.395, 0.0], [0.0, 0.0, 21.0]], "atoms": ["B1 0.00 0.00 0.00", "F2 0.70 -0.23 1.14", "F3 0.24 1.32 -0.48", "O4 0.45 -0.93 -1.07", "N5 2.30 0.49 -2.34", "F -1.39 -0.14 0.20", "H 2.05 1.31 -1.76", "H 1.85 -0.26 -1.74", "Si -0.19 -1.70 -2.32", "Si 1.28 0.49 -3.84", "Si 4.12 0.28 -2.33", "H -1.55 1.15 -1.57", "H -3.45 -0.60 -0.23", "H 0.05 3.66 -1.74", "N 0.48 -3.29 -2.41", "N 0.35 -0.94 -3.80", "O 4.47 -0.55 -1.00", "N 4.68 1.88 -2.25", "N 4.43 -0.56 -3.81", "N -1.89 -1.93 -2.25", "N 0.29 1.88 -3.73", "N -1.95 0.81 -2.45", "O -3.95 -0.61 -1.06", "N 2.28 0.48 -5.26", "O 2.68 3.14 -1.05", "Si -2.93 -0.57 -2.35", "O -2.04 3.21 -1.08", "H 1.93 3.75 -1.05", "Si 3.65 3.25 -2.35", "H 0.04 -3.91 -1.73"]}, "run_times": ["the ground state of a slab in VASP, in PBEsol and then r²SCAN and then HSE06, with its answer to a field (154 atoms): 1,590 s on 16 vCPUs (AMD EPYC).", "a core hole of a slab in VASP, in PBEsol and then r²SCAN and then HSE06, 5 runs (154 atoms): 708 to 1,277 s each on 16 vCPUs (AMD EPYC, Intel Xeon)."]}